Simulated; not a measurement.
{"formula": "ScNiC2", "space_group": "P4/nmm", "property": "vacancy", "of": {"defect": "Ni vacancy", "charge": 0}, "method": {"name": "r²SCAN supercell, relaxed in a fixed cell", "program": "dft", "known_error": "In 25 pure metals the vacancy's energy was 0.3 eV from the measured one on average and up to 1.1 eV off; no alloy or metallic compound was checked, and of magnetic compounds only two oxides, whose O vacancies were 0.3 and 0.9 eV too high."}, "notes": ["It is in a supercell of 64 atoms that repeats every 9.5 Å.", "In the compound the chemical potential of Ni is at most its element's, and wherever it is lower, the vacancy costs less by as much.", "The remaining notes are on the crystal's structure and ground state.", "A real form can lie above another if it is made at high pressure or temperature. DFT can also misrank two forms, as r²SCAN puts rutile above anatase, and hcp Co above bcc."], "caution": "The crystal's structure or ground state is in some doubt; see the notes after the results.", "structure": {"origin_choice": 2, "cell": {"a": 3.347, "c": 7.257}, "sites": [["Sc", "2c", 0.25, 0.25, 0.3429], ["Ni", "2a", 0.75, 0.25, 0], ["C", "2c", 0.25, 0.25, 0.6466], ["C", "2c", 0.25, 0.25, 0.8355]], "relaxed_in": "r²SCAN", "starting_structure": "a calculated one from the Materials Project"}, "values": {"formation_energy_with_its_atom_put_in_its_element_eV": 0.72, "the_same_with_no_atom_moved_eV": 1.28, "element_as": "ferromagnetic fcc Ni (space group Fm-3m)", "change_of_net_moment_muB": 0.0}, "ground_state": {"method": "r²SCAN", "program": "dft", "energy_above_hull_meV_per_atom": 19, "magnetic_order": "none"}, "notes_on_the_results": {"notes": ["Relaxing moves the nearest atoms: 4 C by 0.12 Å outwards; 4 Ni by 0.16 Å inwards.", "A learned potential (PET-OMat) gave DFT its first guess, and found no other low minimum by pushing the atoms around this vacancy.", "The remaining notes are on the crystal's structure and ground state.", "The crystal lies 19 meV per atom above another structure of this formula, one built by analogy with a form of LuNiC₂, in space group Amm2."]}, "run_times": {"this_property": ["The learned potential PET-OMat, relaxations of a supercell with a vacancy (63 atoms, 1 defect position): 66 s on 16 vCPUs (AMD EPYC).", "r²SCAN relaxation in a fixed cell, 2 runs (3×3×3 k-mesh): 28 s (64 atoms, 4 steps) and 33 s (63 atoms, 6 steps) on 16 vCPUs (Intel Xeon).", "r²SCAN single point, 4 runs (63 atoms): from 24 s (3×3×3 k-mesh) to 95 s (6×6×6 k-mesh) on 16 vCPUs (Intel Xeon), summing to 4.2 min.", "r²SCAN single point, 2 runs (8 atoms): 4 s (216 k-points) and 12 s (1,728 k-points) on 4 vCPUs (Intel Xeon).", "Together these used 1.7 vCPU-hours.", "Its runs, timed or not, include those on the perfect crystal, but not any shared ones behind its element's energy."]}}